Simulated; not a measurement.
{"formula": "YGaO3", "space_group": "P6_3/mmc", "property": "refractive index and optical absorption", "method": {"name": "r²SCAN by independent particles, moved to HSE06's gap, without excitons, local fields, phonons or spin–orbit coupling", "program": "dft", "known_error": "In our tests on 54 crystals with direct gaps over 1.2 eV, it missed the refractive index measured below the gap by 3% on average, while Abbe numbers were about a quarter too high, and absorption near the edge was often only half the measured."}, "notes": ["The remaining notes are on the crystal's structure and ground state.", "Another structure of this formula, one from the Materials Project in space group P6_3cm, lies 18 meV per atom below the crystal.", "The gap in r²SCAN is typically 20 to 30% too narrow, by our tests."], "caution": "The crystal's structure or ground state is in some doubt; see the notes after the results.", "structure": {"cell": {"a": 3.52, "c": 11.52}, "sites": [["Y", "2a", 0, 0, 0], ["Ga", "2c", "1/3", "2/3", 0.25], ["O", "2b", 0, 0, 0.25], ["O", "4f", "1/3", "2/3", 0.0871]], "relaxed_in": "r²SCAN", "starting_structure": "a calculated one from the Alexandria database"}, "values": {"refractive_index_at_long_wavelengths": 1.91, "electronic_permittivity": 3.63, "refractive_index_at_589_nm": 1.94, "refractive_index_at_589_nm_by_polarisation": {"across c": 1.94, "along c": 1.92}, "birefringence_at_long_wavelengths": 0.024, "birefringence_at_589_nm": 0.025, "abbe_number": 43, "onset_of_direct_absorption_at_1_per_μm_eV": 4.81, "onset_above_band_gap_eV": 0.43, "onset_of_direct_absorption_at_10_per_μm_eV": 5.7, "direct_absorption_at_589_nm_per_μm": 0, "efficiency_of_an_ideal_solar_cell_0.5_μm_thick_by_direct_absorption_percent": 0.0}, "ground_state": {"method": "r²SCAN", "program": "dft", "energy_above_hull_meV_per_atom": 56, "magnetic_order": "none"}, "notes_on_the_results": {"notes": ["Every transition is moved up by 1.09 eV, which makes the least direct gap 4.68 eV, as in HSE06. The band gap in HSE06 is 4.38 eV, and without phonons nothing is absorbed between the two.", "The transition across r²SCAN's least direct gap, at Γ, is allowed: its Kane energy 2|p|²/m is 1.48 eV, as a mean over polarisations (0.00 across c and 4.4 along c).", "Some polarisation reaches 1 per μm at 4.70 eV, and at 5.03 eV all of them do, a spread of 0.33 eV. By axis, it is first reached at 5.03 eV across c and 4.70 eV along c.", "Up to 12 eV, the mean ε₂, smoothed by 0.1 eV, has peaks of 2.1 at 6.8 eV, 4.8 at 8.7 eV, 4.0 at 9.6 eV and 4.7 at 11.1 eV.", "The onsets share the error of HSE06's gap. In our tests on crystals other than halides to which it gave 4 to 6 eV, HSE06 missed 14 measured band gaps by 0.4 eV on average, nearly always too narrow, and 28 edges of absorption by as much, either way.", "The remaining notes are on the crystal's structure and ground state.", "Another structure of this formula, one built by analogy in space group Pnma, lies 25 meV per atom below the crystal."]}, "run_times": {"this_property": ["HSE06 single point with band energies (10 atoms, 54 k-points, bands at 3 k-points): 11 s on 16 vCPUs (AMD EPYC).", "r²SCAN single point with independent-particle optics, 2 runs (10 atoms, 192 k-points): 4 s (1 k-point for the optics, 28 empty bands) and 96 s (39 empty bands, k·p interpolation between the k-points) on 4 vCPUs (AMD EPYC).", "Together these used 9.6 vCPU-minutes."]}}